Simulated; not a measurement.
{"formula": "CuPd3F9", "space_group": "Cc", "property": "electric field gradients and quadrupole couplings", "method": {"name": "r²SCAN+U (U = 3 eV on Cu)", "program": "dft", "known_error": "In our tests on 74 crystals, none a known magnet or with a U, 83 quadrupole couplings lay typically 10% from the measured ones, but small ones can be far off, and in four salts with nearly degenerate d orbitals Fe's Mössbauer splittings were mostly 1.6 to 3 times too large."}, "notes": ["The gradients are for atoms at rest. Vzz is the tensor's principal value of largest size. A coupling is the size of eQVzz/h, for the isotope's tabulated quadrupole moment Q (Stone, IAEA, INDC(NDS)-0833, 2021). A site's number counts its element's sites in the structure's order.", "The gradients are those of the magnetic state, whose order, uneven filling of the orbitals or slight distortion can give a site a gradient or an asymmetry that the structure's symmetry forbids. Where it makes a site's atoms differ, the largest is given. An NQR line leaves out the hyperfine field of that order, which would split it.", "The remaining notes are on the crystal's structure and ground state.", "r²SCAN+U can choose the wrong magnetic order, or give one to a crystal that really has none.", "Where Cu is beyond divalent, the gap and the moments can be false: r²SCAN with a U gave both to LaCuO₃, whose films are paramagnetic metals (Wang et al., arXiv:2504.07369, 2025)."], "caution": "Some of these results are doubtful; see the notes after them.", "values": {"sites": {"Cu": {"Vzz_1e21_V_per_m2": -19.7, "asymmetry": 0.27, "Vzz_axis": "at 88° to its shortest bond (to F)", "isotope": "63Cu", "quadrupole_coupling_size_MHz": 105, "highest_NQR_line_MHz": 53.2}, "Pd1": {"Vzz_1e21_V_per_m2": null}, "Pd2": {"Vzz_1e21_V_per_m2": null}, "Pd3": {"Vzz_1e21_V_per_m2": null}, "F1": {"Vzz_1e21_V_per_m2": -14.8, "asymmetry": 0.55}, "F2": {"Vzz_1e21_V_per_m2": 17.3, "asymmetry": 0.34}, "F3": {"Vzz_1e21_V_per_m2": 17.2, "asymmetry": 0.73}, "F4": {"Vzz_1e21_V_per_m2": 18.7, "asymmetry": 0.47}, "F5": {"Vzz_1e21_V_per_m2": 16.3, "asymmetry": 0.72}, "F6": {"Vzz_1e21_V_per_m2": 16.1, "asymmetry": 0.8}, "F7": {"Vzz_1e21_V_per_m2": 17.7, "asymmetry": 0.27}, "F8": {"Vzz_1e21_V_per_m2": 14.4, "asymmetry": 0.83}, "F9": {"Vzz_1e21_V_per_m2": 24.7, "asymmetry": 0.13}}}, "structure": {"cell": {"a": 10.503, "b": 7.249, "c": 10.279, "beta": 103.6}, "sites": [["Cu", "4a", 0, 0.0173, 0], ["Pd", "4a", 0.0084, 0.3334, 0.2431], ["Pd", "4a", 0.1965, 0.2543, 0.8118], ["Pd", "4a", 0.3609, 0.2908, 0.1721], ["F", "4a", 0.0542, 0.1571, 0.6584], ["F", "4a", 0.0692, 0.1379, 0.3865], ["F", "4a", 0.0915, 0.4601, 0.8611], ["F", "4a", 0.173, 0.2465, 0.1619], ["F", "4a", 0.3185, 0.0711, 0.7786], ["F", "4a", 0.3312, 0.3245, 0.9704], ["F", "4a", 0.4102, 0.3138, 0.3702], ["F", "4a", 0.4161, 0.3618, 0.6222], ["F", "4a", 0.4624, 0.0044, 0.1015]], "relaxed_in": "r²SCAN+U (U = 3 eV on Cu)", "starting_structure": "a calculated one from the Alexandria database"}, "ground_state": {"method": "r²SCAN+U", "program": "dft", "energy_above_hull_meV_per_atom": 140, "magnetic_order": "antiferromagnetic"}, "notes_on_the_results": {"notes": ["In 10²¹ V/m², Vzz comes out as −12.0 (asymmetry 0.51) at Pd1, −28.2 (asymmetry 0.09) at Pd2 and −31.3 (asymmetry 0.11) at Pd3. That isn't given as a value, since it's what is left of large parts that cancel, on which our codes have disagreed.", "By Löwdin's projections, Cu's d orbitals hold 9.17 electrons, and dxy + dx²−y² − (dxz + dyz)/2 − dz² is −0.73, with z along the axis of Vzz. These counts move charge from anions to cations, so they compare only between sites with like neighbours, and to about 0.03 electron. A positive imbalance makes Vzz more positive, but uneven p orbitals, which aren't counted, often outweigh it.", "Where the asymmetry is near 1, Vzz's sign and axis say little.", "The remaining notes are on the crystal's structure and ground state.", "The electrons with a U may settle in several states, and this is the lowest that a search found in this cell.", "The crystal has moments on Pd, which has no U, and in our tests on such compounds the gap in r²SCAN+U was typically a third of HSE06's."]}, "run_times": {"this_property": ["r²SCAN+U single point with electric field gradients (52 atoms, 54 k-points, spin-polarised): 5.9 min on 16 vCPUs (AMD EPYC).", "r²SCAN+U single point (52 atoms, 54 k-points, spin-polarised): 10 min on 16 vCPUs (AMD EPYC).", "Together these used 4.3 vCPU-hours."]}}